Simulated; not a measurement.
{"formula": "C9H21CuIN3", "space_group": "P-1", "property": "electric field gradients and quadrupole couplings", "method": {"name": "r²SCAN+rVV10", "program": "dft", "known_error": "In our tests on 74 crystals, 83 quadrupole couplings of various elements lay typically 10% from the measured ones, and within 25% four times in five, though small ones can be far off."}, "notes": ["The gradients are for atoms at rest. Vzz is the tensor's principal value of largest size. A coupling is the size of eQVzz/h, for the isotope's tabulated quadrupole moment Q (Stone, IAEA, INDC(NDS)-0833, 2021). A site's number counts its element's sites in the structure's order.", "Spin–orbit coupling is left out, which can move the gradients at and beside I. In our tests it moved some heavy elements' by next to nothing, and Bi's in Bi₂Se₃ by over half.", "Our tests had no ²H, and no ¹⁴N in a molecule. Where water or a CH₃, NH₃ or NH₄ group turns, a measured coupling is an average, and can be far smaller.", "The remaining notes are on the crystal's structure and ground state.", "r²SCAN binds monovalent Cu in halides too weakly against divalent Cu and the metal, by 0.3 to 0.5 eV for each Cu atom in our tests against measurement. So it makes the real CuCl, CuBr and CuI unstable, and halides with less Cu too stable.", "r²SCAN+rVV10 puts Cu's and Ag's filled d levels too high, so such a compound's gap is typically 0.6 to 1.1 eV too narrow, and can close."], "caution": "Some of these results are doubtful; see the notes after them.", "values": {"sites": {"N1": {"Vzz_1e21_V_per_m2": 5.18, "asymmetry": 0.46, "isotope": "14N", "quadrupole_coupling_size_MHz": 2.56, "highest_NQR_line_MHz": 2.21}, "N2": {"Vzz_1e21_V_per_m2": -10.1, "asymmetry": 0.18, "isotope": "14N", "quadrupole_coupling_size_MHz": 4.98, "highest_NQR_line_MHz": 3.96}, "N3": {"Vzz_1e21_V_per_m2": -11.0, "asymmetry": 0.04, "isotope": "14N", "quadrupole_coupling_size_MHz": 5.44, "highest_NQR_line_MHz": 4.13}, "H1": {"Vzz_1e21_V_per_m2": 2.79, "asymmetry": 0.04, "isotope": "2H", "quadrupole_coupling_size_MHz": 0.192, "highest_NQR_line_MHz": 0.146}, "H2": {"Vzz_1e21_V_per_m2": 2.74, "asymmetry": 0.03, "isotope": "2H", "quadrupole_coupling_size_MHz": 0.189, "highest_NQR_line_MHz": 0.143}, "H3": {"Vzz_1e21_V_per_m2": 3.53, "asymmetry": 0.19, "isotope": "2H", "quadrupole_coupling_size_MHz": 0.244, "highest_NQR_line_MHz": 0.195}, "H4": {"Vzz_1e21_V_per_m2": 2.73, "asymmetry": 0.03, "isotope": "2H", "quadrupole_coupling_size_MHz": 0.189, "highest_NQR_line_MHz": 0.143}, "H5": {"Vzz_1e21_V_per_m2": 2.82, "asymmetry": 0.04, "isotope": "2H", "quadrupole_coupling_size_MHz": 0.195, "highest_NQR_line_MHz": 0.148}, "H6": {"Vzz_1e21_V_per_m2": 2.61, "asymmetry": 0.05, "isotope": "2H", "quadrupole_coupling_size_MHz": 0.18, "highest_NQR_line_MHz": 0.137}, "H7": {"Vzz_1e21_V_per_m2": 2.8, "asymmetry": 0.07, "isotope": "2H", "quadrupole_coupling_size_MHz": 0.193, "highest_NQR_line_MHz": 0.148}, "H8": {"Vzz_1e21_V_per_m2": 2.73, "asymmetry": 0.03, "isotope": "2H", "quadrupole_coupling_size_MHz": 0.189, "highest_NQR_line_MHz": 0.143}, "H9": {"Vzz_1e21_V_per_m2": 2.57, "asymmetry": 0.05, "isotope": "2H", "quadrupole_coupling_size_MHz": 0.177, "highest_NQR_line_MHz": 0.135}, "H10": {"Vzz_1e21_V_per_m2": 2.75, "asymmetry": 0.03, "isotope": "2H", "quadrupole_coupling_size_MHz": 0.19, "highest_NQR_line_MHz": 0.144}, "H11": {"Vzz_1e21_V_per_m2": 2.85, "asymmetry": 0.03, "isotope": "2H", "quadrupole_coupling_size_MHz": 0.197, "highest_NQR_line_MHz": 0.149}, "H12": {"Vzz_1e21_V_per_m2": 2.69, "asymmetry": 0.04, "isotope": "2H", "quadrupole_coupling_size_MHz": 0.186, "highest_NQR_line_MHz": 0.142}, "H13": {"Vzz_1e21_V_per_m2": 2.75, "asymmetry": 0.03, "isotope": "2H", "quadrupole_coupling_size_MHz": 0.19, "highest_NQR_line_MHz": 0.144}, "H14": {"Vzz_1e21_V_per_m2": 2.83, "asymmetry": 0.03, "isotope": "2H", "quadrupole_coupling_size_MHz": 0.195, "highest_NQR_line_MHz": 0.148}, "H15": {"Vzz_1e21_V_per_m2": 2.76, "asymmetry": 0.03, "isotope": "2H", "quadrupole_coupling_size_MHz": 0.19, "highest_NQR_line_MHz": 0.144}, "H16": {"Vzz_1e21_V_per_m2": 2.8, "asymmetry": 0.03, "isotope": "2H", "quadrupole_coupling_size_MHz": 0.194, "highest_NQR_line_MHz": 0.147}, "H17": {"Vzz_1e21_V_per_m2": 2.73, "asymmetry": 0.07, "isotope": "2H", "quadrupole_coupling_size_MHz": 0.188, "highest_NQR_line_MHz": 0.145}, "H18": {"Vzz_1e21_V_per_m2": 2.64, "asymmetry": 0.07, "isotope": "2H", "quadrupole_coupling_size_MHz": 0.182, "highest_NQR_line_MHz": 0.14}, "H19": {"Vzz_1e21_V_per_m2": 2.8, "asymmetry": 0.03, "isotope": "2H", "quadrupole_coupling_size_MHz": 0.194, "highest_NQR_line_MHz": 0.147}, "H20": {"Vzz_1e21_V_per_m2": 2.75, "asymmetry": 0.07, "isotope": "2H", "quadrupole_coupling_size_MHz": 0.19, "highest_NQR_line_MHz": 0.146}, "H21": {"Vzz_1e21_V_per_m2": 2.81, "asymmetry": 0.06, "isotope": "2H", "quadrupole_coupling_size_MHz": 0.194, "highest_NQR_line_MHz": 0.149}, "Cu": {"Vzz_1e21_V_per_m2": 10.0, "asymmetry": 0.93, "Vzz_axis": "at 87° to its shortest bond (to N)", "isotope": "63Cu", "quadrupole_coupling_size_MHz": 53.4, "highest_NQR_line_MHz": 30.3}, "C1": {"Vzz_1e21_V_per_m2": 0.49, "asymmetry": 0.44}, "C2": {"Vzz_1e21_V_per_m2": 1.67, "asymmetry": 0.75}, "C3": {"Vzz_1e21_V_per_m2": 2.44, "asymmetry": 0.18}, "C4": {"Vzz_1e21_V_per_m2": 2.93, "asymmetry": 0.29}, "C5": {"Vzz_1e21_V_per_m2": 0.54, "asymmetry": 0.51}, "C6": {"Vzz_1e21_V_per_m2": 2.62, "asymmetry": 0.26}, "C7": {"Vzz_1e21_V_per_m2": 0.53, "asymmetry": 0.59}, "C8": {"Vzz_1e21_V_per_m2": 0.53, "asymmetry": 0.59}, "C9": {"Vzz_1e21_V_per_m2": 3.06, "asymmetry": 0.15}, "I": {"Vzz_1e21_V_per_m2": 37.0, "asymmetry": 0.03, "isotope": "127I", "quadrupole_coupling_size_MHz": 615, "highest_NQR_line_MHz": 184}}}, "structure": {"cell": {"a": 8.033, "b": 8.789, "c": 10.485, "alpha": 105.99, "beta": 97.24, "gamma": 112.32}, "sites": [["N", "2i", 0.0259, 0.1697, 0.3045], ["N", "2i", 0.1314, 0.1407, 0.7749], ["N", "2i", 0.2897, 0.9793, 0.8139], ["H", "2i", 0.0056, 0.166, 1.0025], ["H", "2i", 0.0395, 0.6911, 0.0734], ["H", "2i", 0.0231, 0.1423, 0.7153], ["H", "2i", 0.1303, 0.3966, 0.0853], ["H", "2i", 0.1558, 0.0735, 0.5075], ["H", "2i", 0.1997, 0.0408, 0.2713], ["H", "2i", 0.1735, 0.7575, 0.8689], ["H", "2i", 0.2038, 0.4749, 0.8133], ["H", "2i", 0.2747, 0.7235, 0.7287], ["H", "2i", 0.2658, 0.3046, 0.5546], ["H", "2i", 0.327, 0.2955, 0.2006], ["H", "2i", 0.3217, 0.2662, 0.9645], ["H", "2i", 0.3634, 0.4406, 0.3675], ["H", "2i", 0.3634, 0.5711, 0.9772], ["H", "2i", 0.3944, 0.1805, 0.5133], ["H", "2i", 0.4198, 0.4628, 0.8312], ["H", "2i", 0.4203, 0.8526, 0.8968], ["H", "2i", 0.481, 0.0095, 0.6911], ["H", "2i", 0.4924, 0.3155, 0.3412], ["H", "2i", 0.4204, 0.87, 0.13], ["H", "2i", 0.4507, 0.1999, 0.768], ["Cu", "2i", 0.0162, 0.3848, 0.4165], ["C", "2i", 0.0695, 0.2903, 0.9852], ["C", "2i", 0.1235, 0.9783, 0.7588], ["C", "2i", 0.2074, 0.1657, 0.3375], ["C", "2i", 0.2163, 0.2885, 0.9062], ["C", "2i", 0.2588, 0.1813, 0.4869], ["C", "2i", 0.288, 0.8194, 0.8274], ["C", "2i", 0.3072, 0.4597, 0.8805], ["C", "2i", 0.3564, 0.3132, 0.3096], ["C", "2i", 0.4596, 0.0861, 0.7843], ["I", "2i", 0.1731, 0.6884, 0.4024]], "relaxed_in": "r²SCAN+rVV10", "starting_structure": "a measured one from the Crystallography Open Database"}, "ground_state": {"method": "r²SCAN+rVV10", "program": "dft", "energy_above_hull_meV_per_atom": 108, "magnetic_order": "none"}, "notes_on_the_results": {"notes": ["By Löwdin's projections, Cu's d orbitals hold 9.84 electrons, and dxy + dx²−y² − (dxz + dyz)/2 − dz² is −0.05, with z along the axis of Vzz. These counts move charge from anions to cations, so they compare only between sites with like neighbours, and to about 0.03 electron. A positive imbalance makes Vzz more positive, but uneven p orbitals, which aren't counted, often outweigh it.", "Where the asymmetry is near 1, Vzz's sign and axis say little.", "The remaining notes are on the crystal's structure and ground state.", "Its volume ends 7% smaller than in the measured structure from which it began. The calculation leaves out thermal and zero-point expansion."]}, "run_times": {"this_property": ["r²SCAN+rVV10 single point with electric field gradients (70 atoms, 75 k-points): 54 s on 16 vCPUs (Intel Xeon).", "r²SCAN+rVV10 single point (70 atoms, 75 k-points): 73 s on 16 vCPUs (Intel Xeon).", "Together these used 34 vCPU-minutes."]}}